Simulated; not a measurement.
{"formula": "BaCa2RhIn", "space_group": "P4/mmm", "property": "Bader charges", "method": {"name": "r²SCAN, with Bader's analysis of the density", "program": "our DFT code", "known_error": "In our tests on over 100 crystals, our DFT code's and VASP's mean charges of an element differed by 0.01 e in the median, and by about 0.3 e at most, in perchlorates, where our DFT code's match a calculation with all the electrons."}, "notes": ["A Bader charge is not an oxidation state: in a salt it's usually smaller, and in an alloy it also counts how the atoms share the space.", "Our own script averages the atoms' charges, and gives any maximum of the density on a bond between two like atoms of a non-metal or metalloid to those atoms.", "The remaining notes are on the crystal's structure and ground state.", "r²SCAN can give a metal moments that are too large, or that the real one lacks, and can choose the wrong order."], "caution": "Some of these results are doubtful; see the notes after them.", "values": {"mean_charges_e": null}, "structure": {"cell": {"a": 5.468, "c": 5.375}, "sites": [["Ba", "1a", 0, 0, 0], ["Ca", "2e", 0, 0.5, 0.5], ["Rh", "1d", 0.5, 0.5, 0.5], ["In", "1c", 0.5, 0.5, 0]], "relaxed_in": "r²SCAN", "starting_structure": "a calculated one from the Alexandria database"}, "ground_state": {"method": "r²SCAN", "program": "our DFT code", "energy_above_hull_meV_per_atom": 53, "magnetic_order": "ferromagnetic", "kind_of_order_is_decided_in_this_method": false}, "notes_on_the_results": {"notes": ["A run for this analysis departs from the ground state's: a moment differs by 0.48 μB. So one of the two isn't converged, or they are in different states. For that reason its figures, which follow, don't count as the crystal's values.", "Bader charges, in e, as each element's mean: Ba +0.75, Ca +1.17, Rh −2.08 and In −0.83.", "The density has maxima away from the nuclei, whose 0.17 electrons per formula unit belong to no atom.", "The atoms' regions have mean volumes, in Å³, of: Ba 38.7, Ca 18.2, Rh 39.3 and In 43.3.", "The remaining notes are on the crystal's structure and ground state.", "The magnetic order is undecided, since a rougher run with opposed spins, which are slight within the atomic spheres, ended near or below parallel spins and wasn't followed up."]}, "run_times": {"this_property": ["Our DFT code, r²SCAN single point with Bader charges, 2 runs (5 atoms, 588 k-points, spin-polarised): 64 to 65 s each on 4 vCPUs (AMD EPYC)."]}}